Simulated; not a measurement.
{"formula": "Fr2KEuBr6", "space_group": "Fm-3m", "property": "effective masses", "method": {"name": "r²SCAN+rVV10 without spin–orbit coupling or phonons, as the bare bands' conductivity masses, averaged over each edge's carriers at 300 K", "program": "The DFT code and BoltzTraP2 26.3.1"}, "notes": ["The distance to the next band is the least at one k-point, among the states within 0.1 eV of the edge.", "The masses are averaged over magnetic domains.", "A density-of-states mass is that of one band with both spins which would hold as many carriers.", "Spin–orbit coupling on its heavy atoms can change the masses markedly.", "Spin–orbit coupling splits a degenerate valence top, and in our tests on nine cubic crystals made the holes' density-of-states mass 1.8 times lighter.", "The moments are held in their order, which a real crystal may have lost at 300 K. Another order, even of nearly the same energy, can halve or double a heavy mass.", "The remaining notes are on the crystal's structure and ground state.", "Nearly all the compounds of Fr from which the hull is built are copies of like elements' compounds, so a missing competing phase is likelier than usual.", "r²SCAN puts Eu's filled 4f levels too high, which narrows the gap of a compound of divalent Eu or closes it, and its volume can be 5% too small. It also binds trivalent Eu too weakly, by about 0.6 eV for each Eu atom beyond its usual error, in our test against measurement.", "Beside the open 4f shell of trivalent Ce, Eu or Yb, the gap in r²SCAN+rVV10 usually opens at the 4f levels, and was 4 to 8 times too narrow in our tests on five oxides.", "r²SCAN+rVV10 can choose the wrong magnetic order, or give one to a crystal that really has none."], "caution": "Some of these results are doubtful; see the notes after them.", "values": {"electron_mass_mₑ": 4.7, "electron_density_of_states_mass_mₑ": 2.4, "effective_density_of_conduction_states_at_300_K_per_cm3": 9.4e+19, "conduction_bottom_at": "L", "distance_to_the_next_conduction_band_of_its_spin_eV": 4.6, "distance_to_the_conduction_bottom_of_the_other_spin_eV": 4.23, "hole_mass_mₑ": 3.0, "hole_density_of_states_mass_mₑ": 2.6, "effective_density_of_valence_states_at_300_K_per_cm3": 1.1e+20, "valence_top_at": "Γ", "distance_to_the_next_valence_band_of_its_spin_eV": 0.0, "distance_to_the_valence_top_of_the_other_spin_eV": 0.11}, "structure": {"cell": {"a": 11.761}, "sites": [["Fr", "8c", 0.25, 0.25, 0.25], ["K", "4a", 0, 0, 0], ["Eu", "4b", 0.5, 0.5, 0.5], ["Br", "24e", 0.2602, 0, 0]], "relaxed_in": "r²SCAN+rVV10", "starting_structure": "a guess, made by putting other elements into another crystal's structure, with its cell estimated from like compounds, by learned potentials and a fit to DFT's volumes"}, "ground_state": {"method": "r²SCAN+rVV10", "program": "dft", "energy_above_hull_meV_per_atom": 19, "magnetic_order": "ferromagnetic", "kind_of_order_is_decided_in_this_method": false}, "notes_on_the_results": {"notes": ["Two bands of one spin meet at the valence top, to within 5 meV.", "The gap of these bands, 0.24 eV, is well under HSE06's, 1.75, so their edges may be other states than the real ones, or have other shapes.", "The remaining notes are on the crystal's structure and ground state.", "Its Eu has a moment of about 6 μB, which marks it as trivalent, or nearly so. The real trivalent ion has no moment in its ground state, since its orbital moment, which is left out here, cancels its spin. r²SCAN+rVV10 also puts its one empty majority-spin 4f level at or just above the Fermi level, which closes any real gap or makes it far too narrow.", "The magnetic order is undecided, since the lowest states are too close to rank with confidence. The spins lie 8.3 Å or more apart and hardly couple, so they would be paramagnetic at all but the lowest temperatures.", "A distortion to a lower symmetry strains the crystal by up to 1.4% and shifts atoms by up to 0.02 Å, which is averaged out in the structure that is given."], "on_the_method": {"known_error": "We have no test on magnets or on bands as narrow as its electrons' and holes', whose masses depend strongly on the functional, and whose real carriers often hop as small polarons."}}, "run_times": {"this_property": ["r²SCAN+rVV10 single point with band energies, 5 runs (10 atoms, 98 k-points, spin-polarised): from 22 s (bands at 19 k-points) to 2.1 min (bands at 320 k-points) on 16 vCPUs, summing to 6.5 min.", "BoltzTraP2, band interpolation and Boltzmann transport (10 atoms, 14 bands, 244 irreducible k-points): 5 s on 4 vCPUs (AMD EPYC).", "Together these used 1.7 vCPU-hours."]}}